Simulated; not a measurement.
{"formula": "YIn2GeTe4", "space_group": "P2/m", "property": "Bader charges", "method": {"name": "r²SCAN+rVV10, with Bader's analysis of the density", "program": "our DFT code", "known_error": "In our tests on over 100 crystals, our DFT code's and VASP's mean charges of an element differed by 0.01 e in the median, and by about 0.3 e at most, in perchlorates, where our DFT code's match a calculation with all the electrons."}, "notes": ["Sites are numbered by element in the order of the structure's list, and are given only where an element's atoms differ by 0.05 e or more.", "A Bader charge is not an oxidation state: in a salt it's usually smaller, and in an alloy it also counts how the atoms share the space.", "Our own script averages the atoms' charges, and gives any maximum of the density on a bond between two like atoms of a non-metal or metalloid to those atoms.", "Electrons between the atoms, as in an electride, count as an atom's unless the density has a maximum there.", "The values leave out spin–orbit coupling."], "values": {"mean_charges_e": {"Y": 1.79, "In": 0.62, "Ge": 0.45, "Te": -0.87}, "charges_of_unlike_sites_e": {"Te1": -0.77, "Te2": -0.97}, "mean_basin_volumes_Å3": {"Y": 16.5, "In": 25.1, "Ge": 21.2, "Te": 38.8}}, "structure": {"cell": {"a": 7.605, "b": 4.313, "c": 7.821, "beta": 108.66}, "sites": [["Y", "1a", 0, 0, 0], ["In", "1f", 0, 0.5, 0.5], ["In", "1g", 0.5, 0, 0.5], ["Ge", "1e", 0.5, 0.5, 0], ["Te", "2m", 0.2564, 0, 0.7669], ["Te", "2n", 0.2475, 0.5, 0.2333]], "relaxed_in": "r²SCAN+rVV10", "starting_structure": "a calculated one from the Alexandria database"}, "ground_state": {"method": "r²SCAN+rVV10", "program": "our DFT code", "energy_above_hull_meV_per_atom": 135, "magnetic_order": "none"}, "run_times": {"this_property": ["Our DFT code, r²SCAN+rVV10 single point with Bader charges (8 atoms, 384 k-points): 13 s on 16 vCPUs (AMD EPYC)."]}}